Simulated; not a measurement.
{"kind": "the pinning of a ferroelectric domain wall by a point defect", "material": "AlN", "phase": "wurtzite (P6₃mc), whose non-polar parent has flat hexagonal layers. That phase is assumed, and needn't be the stable one, nor switch in practice", "condition": "on its own relaxed lattice", "wall": "180° wall on (11-20), the armchair inversion boundary", "defect": "As in place of N, neutral", "site": "at (0.667, 0.333, 0) of the non-polar parent's cell", "method": "Plane-wave PAW DFT at 0 K, with no applied field and no zero-point energy, in our DFT code, whose builds are named with the runs below. The main method is r²SCAN+rVV10, on whose forces the structures were relaxed. The periodic cell has 240 sites and two walls, and is 23 Å long. Its vectors are held at the clean cell's, midway through a step. The defect repeats every 9.9 Å along the wall, one to 107 Å², and every energy is for that area. One wall was put at 6 places, 1.6 Å apart. At each, the defect began on its own site, wherever the switching had carried that, and its diffusion wasn't searched. Deep in a domain the defect lies 7.0 Å or more from either wall. Each time DFT relaxed it, the learned potential PET-MAD then relaxed 11 shaken copies, and DFT tried the lowest other forms that it found, and those from the wall's other places, if any. A wall's stated distance leaves out any slide or lean of under a fifth of a step. At its lowest place, the host's moves and any empty site count from a clean cell whose wall lies only about there, which can shift them by 0.1 Å or more. A climbing elastic band joins each place to the next. It began on the clean wall's path, and on another too where PET-MAD found a lower one from other orders of the moving rows. The wall was held flat, so that all the rows of atoms in one plane reverse together, and PET-MAD proposed the band's steps. A wall that moves row by row meets lower barriers. The values in r²SCAN, PBEsol, LDA and HSE06 are single points on the main method's structures, stretched to each one's own lattice, which tend to agree better than separate relaxations would. Our DFT code's energies are on a shifted 2×2×1 k-mesh, at a cutoff of 540 eV (510 in HSE06). Its search for lower electronic states was on for each of those points, which were closed shells, without spin.", "numerical_checks": "For 55 cases in AlN, GaN and ZnO, a cell of 1.5 or 2 times the area, with longer columns, changed 54 bindings by 0.012 eV on average (7% of their mean size, and 0.15 eV at most, though some under 0.04 eV rose by half or more), and one by 0.22 eV, or 46% (GaN's N vacancy with a charge of +3, which took another form in the wider cell). But the barrier through the defect, less the clean wall's, fell in 46 of the 47 that have one, on average by about 100% of its mean size, and in nine enough to change its sign. For three defects in PbTiO₃, at 2.25 times the area, those two changes were 27% and 87%. For six at HfO₂'s Pbca wall, at twice the area, they were 7% and 104%, and for a charged vacancy the second changed sign. At another of HfO₂'s (010) walls three bindings fell by 8 to 38%, most for a charged vacancy that had held the wall partway through a step. So barriers, and such bindings, hold only for the cell that is named. Other walls of fluorites, and the niobates, hadn't been compared so. In 16 cases VASP's bindings on the same structures differed by 4% on average. Three times as many shaken copies changed none of 15 defects in AlN, HfO₂ and PbTiO₃ by over 1 meV, but shakes can miss a lower form altogether. Only fluorites can have had such starts, and the method says if they did. ", "series": ["The 180° wall on (11-20), the armchair inversion boundary, in AlN, on its own relaxed lattice, with a defect at (0.667, 0.333, 0) of the non-polar parent's cell, in a supercell of 240 sites, changing the defect"], "lab_check": "No measured barrier or binding energy was found, nor any directly measured wall energy, so those are unchecked. The main method met five of six marks on walls' structure and gap, which were set beforehand. At GaN's (10-10) wall one domain's Ga layers lie 7.5 pm along c from the other's N layers, against a measured 8 ± 1 (7% less), and the wall expands by 4.7 pm, against 0 ± 4, which is the miss (1.7% of the planes' spacing; Labat et al., doi:10.1021/acsnano.5b03857). That plane is lower than (11-20), as is seen. The gap there is unchanged within 0.4%, where luminescence suggests a fall of 0.55% (arXiv:1607.04036). That met its mark only barely, so small changes of a gap shouldn't be trusted. In GaN with 31% Sc, the steps between facing columns are 2% larger for the metals, and 15% smaller for N, than those imaged in a film that its authors modelled at that share (arXiv:2312.08645).", "frame": "The wall lies in the xy plane, with the domain A above it and B below, and a step moves it upwards, so that B grows. From the non-polar parent, A's cations are shifted against its anions towards +x, and B's towards −x, and at a 90° wall both towards +z as well. A row is a line of atoms along x.", "meanings": "The binding energy is how far the lowest of the wall's places lies below the defect deep in the domain that it prefers. It's about zero or negative for a defect that repels the wall. The highest climb is the largest rise from any place to a later one as the wall passes, where steps beyond those calculated are taken to have the clean barrier.", "binding_energy_eV": {"r²SCAN+rVV10": 0.034, "r²SCAN": 0.034, "PBEsol": 0.029, "LDA": 0.029, "HSE06": 0.033}, "energy_deep_in_B_less_that_deep_in_A_eV": {"r²SCAN+rVV10": 0.0, "r²SCAN": 0.0, "PBEsol": 0.0, "LDA": 0.0, "HSE06": 0.0}, "clean_wall's_barrier_eV": {"r²SCAN+rVV10": 2.042, "r²SCAN": 2.048, "PBEsol": 1.873, "LDA": 1.946, "HSE06": 2.017}, "barrier_of_the_step_through_the_defect_upwards_and_downwards_eV": {"r²SCAN+rVV10": [1.794, 1.794], "r²SCAN": [1.81, 1.81], "PBEsol": [1.622, 1.622], "LDA": [1.688, 1.688], "HSE06": [1.781, 1.781]}, "highest_climb_to_pass_the_defect_upwards_and_downwards_eV": {"r²SCAN+rVV10": [2.243, 2.243], "r²SCAN": [2.254, 2.254], "PBEsol": [2.048, 2.048], "LDA": [2.119, 2.119], "HSE06": [2.225, 2.225]}, "agreement": "The methods agree on the sign of the defect's binding energy to the wall, and span 15% of the largest value. The methods agree on the sign of the barrier of the step through the defect, as the mean of its two directions, less the clean wall's, and span 9% of the largest value. The methods agree on the sign of the highest climb to pass the defect, in the harder direction, less the clean wall's barrier, and span 17% of the largest value.", "as_the_wall_passes": {"states": ["defect deep in A", "wall 3.9 Å below the defect", "top of band 1", "wall 2.3 Å below the defect", "top of band 2", "wall 0.8 Å below the defect", "top of band 3", "wall 0.8 Å above the defect", "top of band 4", "wall 2.3 Å above the defect", "top of band 5", "wall 3.9 Å above the defect", "defect deep in B"], "energies_eV": {"r²SCAN+rVV10": [0.0, -0.034, 2.06, 0.077, 2.209, 0.174, 1.968, 0.174, 2.209, 0.077, 2.06, -0.034, 0.0], "r²SCAN": [0.0, -0.034, 2.062, 0.075, 2.219, 0.187, 1.997, 0.187, 2.22, 0.075, 2.062, -0.034, 0.0], "PBEsol": [0.0, -0.029, 1.903, 0.078, 2.019, 0.149, 1.771, 0.149, 2.019, 0.078, 1.903, -0.029, 0.0], "LDA": [0.0, -0.029, 1.974, 0.078, 2.09, 0.145, 1.832, 0.145, 2.09, 0.078, 1.975, -0.029, 0.0], "HSE06": [0.0, -0.033, 2.035, 0.078, 2.191, 0.195, 1.976, 0.195, 2.192, 0.078, 2.036, -0.033, 0.0]}}, "in_r²SCAN+rVV10": {"clean_wall_energy_mJ_per_m2": 299, "single_domain": {"lattice_Å": {"a": 3.104, "c": 4.973}, "change_of_polarisation_as_the_wall_passes_by_Berry_phases_µC_per_cm2": 269.7}, "deep_in_A": {"As in place of N": {"distances_to_the_nearest_counter_ions_Å": [2.23, 2.23, 2.23, 2.27, 3.05], "Bader_charge": -2.31}, "furthest_move_of_a_host_atom": "Al, by 0.42 Å"}, "deep_in_B": {"As in place of N": {"distances_to_the_nearest_counter_ions_Å": [2.23, 2.23, 2.23, 2.27, 3.05], "Bader_charge": -2.31}, "furthest_move_of_a_host_atom": "Al, by 0.42 Å"}, "at_the_lowest_of_the_wall's_places": {"As in place of N": {"distances_to_the_nearest_counter_ions_Å": [2.23, 2.23, 2.24, 2.27, 3.04], "Bader_charge": -2.31}, "furthest_move_of_a_host_atom": "Al, by 0.41 Å"}}, "from_the_last_filled_level_to_the_first_empty_one_on_the_k-mesh_deep_in_A_deep_in_B_and_at_the_lowest_place_eV": {"r²SCAN+rVV10": [4.56, 4.56, 4.56], "HSE06": [5.17, 5.17, 5.17], "with_the_walls_and_no_defect": {"r²SCAN+rVV10": 5.43, "HSE06": 6.19}}, "structure_in_r²SCAN+rVV10": {"about": "The atoms within 3.9 Å of the defect at the lowest of the wall's places, in Å from it.", "atoms": ["As 0.000 0.000 0.000", "Al 0.742 1.032 1.832", "Al 0.742 -2.104 0.012", "Al 0.751 1.037 -1.833", "Al -2.271 -0.009 0.009", "Al 3.042 -0.011 0.010", "N -2.563 0.919 -1.605", "N -2.564 0.914 1.618", "N -2.564 -1.864 0.009", "N 0.037 2.746 -1.618", "N 0.055 -0.007 -3.188", "N 0.039 2.751 1.634", "N 2.610 0.921 -1.613", "N 0.034 -2.789 -1.578", "N 2.611 0.919 1.630", "N 0.039 -2.786 1.601", "N 2.612 -1.878 0.010", "N 0.038 0.007 3.223", "Al 0.619 3.546 0.009", "Al 0.602 -1.783 -3.070", "Al -1.872 -0.010 -3.082", "Al -1.864 2.668 -1.568", "Al -1.869 2.670 1.579", "Al -1.864 -2.706 -1.536", "Al -1.868 -2.704 1.552", "Al -1.869 0.006 3.122", "Al 0.617 -1.798 3.119"]}, "run_times": ["r²SCAN+rVV10 relaxation of the unit cell in our DFT code, with starts or steps proposed by the learned potential PET-MAD, and its Berry phases (4 atoms): 26 s on 8 vCPUs (AMD EPYC).", "r²SCAN+rVV10 relaxations and elastic bands of a clean wall in our DFT code, with starts or steps proposed by the learned potential PET-MAD (60 atoms): 322 s on 8 vCPUs (AMD EPYC).", "r²SCAN+rVV10 single points in our DFT code, with a search for lower electronic states (60 atoms): 61 s on 8 vCPUs (AMD EPYC).", "r²SCAN+rVV10 relaxations and elastic bands of the clean wall in the defect's cell, in our DFT code, with starts or steps proposed by the learned potential PET-MAD (240 atoms): 3,493 s on 16 vCPUs (AMD EPYC).", "r²SCAN+rVV10 relaxations of the defect with the wall at one place, in our DFT code, with starts or steps proposed by the learned potential PET-MAD, 8 runs (240 atoms): 179 to 437 s each on 16 vCPUs (AMD EPYC, Intel Xeon, Intel Xeon 6975P-C).", "r²SCAN+rVV10 relaxations in our DFT code, where the defect's forms at the wall's places differed, from each other's (240 atoms): 626 s on 16 vCPUs (AMD EPYC 9R45).", "r²SCAN+rVV10 elastic bands of one step of the wall, in our DFT code, with starts or steps proposed by the learned potential PET-MAD, 5 runs (240 atoms): 1,496 to 2,862 s each on 16 vCPUs (AMD EPYC 9755, AMD EPYC 9R45, Intel Xeon).", "r²SCAN+rVV10 single points in our DFT code, with a search for lower electronic states, 2 runs (240 atoms): 378 to 1,145 s each on 16 vCPUs (AMD EPYC, Intel Xeon).", "r²SCAN relaxation of the unit cell in our DFT code, with starts or steps proposed by the learned potential PET-MAD, and its Berry phases (4 atoms): 22 s on 8 vCPUs (AMD EPYC).", "r²SCAN single points in our DFT code, with a search for lower electronic states, 2 runs (240 atoms): 739 to 807 s each on 16 vCPUs (AMD EPYC, Intel Xeon).", "PBEsol relaxation of the unit cell in our DFT code, with starts or steps proposed by the learned potential PET-MAD, and its Berry phases (4 atoms): 20 s on 8 vCPUs (AMD EPYC).", "PBEsol single points in our DFT code, with a search for lower electronic states, 2 runs (240 atoms): 165 to 524 s each on 16 vCPUs (AMD EPYC, Intel Xeon).", "LDA relaxation of the unit cell in our DFT code, with starts or steps proposed by the learned potential PET-MAD, and its Berry phases (4 atoms): 17 s on 8 vCPUs (AMD EPYC).", "LDA single points in our DFT code, with a search for lower electronic states, 2 runs (240 atoms): 189 to 691 s each on 16 vCPUs (AMD EPYC, Intel Xeon).", "HSE06 relaxation of the unit cell in our DFT code, with starts or steps proposed by the learned potential PET-MAD (4 atoms): 19 s on 8 vCPUs (AMD EPYC).", "HSE06 single points in our DFT code, with a search for lower electronic states (240 atoms): 85 s on one H200.", "HSE06 single points in our DFT code, with a search for lower electronic states (240 atoms): 20,780 s on 16 vCPUs (Intel Xeon)."]}